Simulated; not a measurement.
{"formula": "Sr2Pb2CuFeO6", "space_group": "Pnc2", "property": "band gap and magnetic moments under pressure", "method": {"name": "r²SCAN+U (U = 2.5 eV on Fe), from cells of slightly less and more volume with the shape and atoms relaxed, at 0 K", "program": "dft", "known_error": "In our tests of r²SCAN on nine mostly stiff crystals without moments, the gap's dE/d ln V was on average 1.0 eV from the measured one and its dE/dP 7 meV per GPa, though a soft crystal's error per GPa can be many times that, and those tests say nothing of a magnet's slopes."}, "notes": ["The slopes leave out spin–orbit coupling, which can change them.", "The remaining notes are on the crystal's structure and ground state.", "r²SCAN binds monovalent Cu in oxides too weakly against divalent Cu and the metal, by about 0.1 eV for each Cu atom in our test against measurement. So it makes Cu₂O unstable against CuO and Cu, though the real one is stable.", "In our tests on oxides, the gap in r²SCAN with a U missed measured ones by 0.5 eV on average, and was about as often too wide as too narrow.", "With spin–orbit coupling a gap in r²SCAN+U is usually too narrow, so it needn't be nearer the real one than the gap without.", "r²SCAN+U can choose the wrong magnetic order, or give one to a crystal that really has none."], "caution": "Some of these results are doubtful; see the notes after them.", "values": {"gap_slope_with_pressure_meV_per_GPa": -59.5, "gap_slope_with_log_volume_eV": 4.93, "least_direct_gap_slope_with_log_volume_eV": null, "log_moment_slope_with_log_volume": 0.14, "hydrostatic_bulk_modulus_GPa": 82.9}, "structure": {"cell": {"a": 12.217, "b": 5.567, "c": 5.482}, "sites": [["Sr", "4c", 0.3577, -0.0005, 0], ["Pb", "4c", 0.1461, 0.0118, 0.4881], ["Cu", "2a", 0, 0, 0.0276], ["Fe", "2b", 0.5, 0, 0.4991], ["O", "4c", 0.1463, 0.0785, 0.0463], ["O", "4c", 0.3226, -0.0085, 0.4992], ["O", "4c", 0.4981, 0.2499, 0.2489]], "relaxed_in": "r²SCAN+U (U = 2.5 eV on Fe)", "starting_structure": "a measured one from the Crystallography Open Database"}, "ground_state": {"method": "r²SCAN+U", "program": "dft", "energy_above_hull_meV_per_atom": 5, "band_gap_eV": 1.58, "band_gap_with_spin_orbit_eV": 1.47, "magnetic_order": "antiferromagnetic"}, "notes_on_the_results": {"notes": ["With 2% less and more volume (steps of 0.02 in ln V), and the shape and atoms relaxed, in the same magnetic order, the pressure changes by +1.75 and −1.57 GPa, which is a bulk modulus of 82.9 GPa. Each 1% of volume changes a by 0.24%, b by 0.34% and c by 0.42%.", "The r²SCAN+U gap changes by −101 meV when squeezed and by +96 meV when stretched, so dE/d ln V is 4.93 eV and dE/dP is −59.5 meV per GPa.", "The least direct gap changes by −33 meV when squeezed and by 0 meV when stretched. Those make no single slope. The squeezed side alone gives a dE/d ln V of 1.63 eV and the stretched side 0.00, and neither counts as a result.", "The integral of the spin density's size, which is 0.38 μB per atom, changes by −0.28% when squeezed and by +0.27% when stretched, so d ln m/d ln V is 0.14.", "The remaining notes are on the crystal's structure and ground state.", "The ground state's band edges weren't searched for again with spin–orbit coupling, so its gap with that may be too wide."]}, "run_times": {"this_property": ["r²SCAN+U relaxation in a fixed cell, 6 runs (48 atoms, 50 k-points, spin-polarised): from 1.7 min (3 steps) to 4.1 min (4 steps) on 16 vCPUs, summing to 18 min.", "r²SCAN+U single point with band energies, 3 runs (48 atoms, 50 k-points, spin-polarised): from 81 s (bands at 33 k-points) to 4.1 min (bands at 34 k-points) on 16 vCPUs, summing to 7.4 min.", "Together these used 6.7 vCPU-hours."]}}